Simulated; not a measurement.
{"formula": "C7H12O6", "space_group": "P2_1", "property": "refractive index and optical absorption", "method": {"name": "r²SCAN+rVV10 by independent particles, moved to HSE06's gap, without excitons, local fields, phonons or spin–orbit coupling", "program": "dft", "known_error": "In our tests on three crystals of molecules or rare-gas atoms the refractive index was 6 to 9% too high, partly because their relaxed cells are denser than the measured ones."}, "notes": ["The onsets rest on HSE06's gap, which is too narrow in such crystals, and leave out excitons, which lower a real edge and so take back much of that error, or reverse it. In our two tests, that gap lay 0.3 and 0.4 eV above the measured edge of absorption.", "Coordinates of k are in the reciprocal axes of the conventional cell.", "The remaining notes are on the crystal's structure and ground state.", "In a crystal of molecules, the gap in r²SCAN+rVV10 was typically 35 to 45% narrower than by G₀W₀ in our tests."], "values": {"refractive_index_at_long_wavelengths": 1.57, "electronic_permittivity": 2.46, "refractive_index_at_589_nm": 1.58, "refractive_index_at_589_nm_by_polarisation": {"at 13° from a": 1.54, "along b": 1.6, "at 21° from c": 1.6}, "birefringence_at_long_wavelengths": 0.064, "birefringence_at_589_nm": 0.067, "abbe_number": 71, "onset_of_direct_absorption_at_1_per_μm_eV": 6.13, "onset_above_band_gap_eV": 0.1, "onset_of_direct_absorption_at_10_per_μm_eV": 7.04, "direct_absorption_at_589_nm_per_μm": 0, "efficiency_of_an_ideal_solar_cell_0.5_μm_thick_by_direct_absorption_percent": 0.0}, "structure": {"cell": {"a": 6.039, "b": 7.452, "c": 9.087, "beta": 98.45}, "sites": [["C", "2a", 0.1002, 0, 0.2246], ["C", "2a", 0.0994, 0.2322, 0.749], ["C", "2a", 0.1141, 0.7423, 0.3648], ["C", "2a", 0.1319, 0.1979, 0.2594], ["C", "2a", 0.1401, 0.4305, 0.7831], ["C", "2a", 0.2908, 0.1321, 0.6985], ["C", "2a", 0.3731, 0.2585, 0.2685], ["H", "2a", 0.0077, 0.2468, 0.0496], ["H", "2a", 0.0128, 0.0209, 0.8624], ["H", "2a", 0.0734, 0.2267, 0.3653], ["H", "2a", 0.1677, 0.9675, 0.1224], ["H", "2a", 0.2136, 0.4905, 0.6913], ["H", "2a", 0.2435, -0.0064, 0.6706], ["H", "2a", 0.3448, 0.196, 0.6017], ["H", "2a", 0.3753, 0.5638, 0.9063], ["H", "2a", 0.3807, 0.4011, 0.2971], ["H", "2a", 0.3872, 0.3082, 0.055], ["H", "2a", 0.4317, 0.1319, 0.789], ["H", "2a", 0.4796, 0.1859, 0.3564], ["O", "2a", 0.0097, 0.7958, 0.8523], ["O", "2a", 0.0293, 0.1523, 0.8774], ["O", "2a", 0.1877, 0.6309, 0.4553], ["O", "2a", 0.2247, 0.8956, 0.345], ["O", "2a", 0.2772, 0.4603, 0.9196], ["O", "2a", 0.4589, 0.2275, 0.1332]], "relaxed_in": "r²SCAN+rVV10", "starting_structure": "a measured one from the Crystallography Open Database"}, "ground_state": {"method": "r²SCAN+rVV10", "program": "dft", "energy_above_hull_meV_per_atom": 201, "magnetic_order": "none"}, "notes_on_the_results": {"notes": ["Every transition is moved up by 1.34 eV, which makes the least direct gap 6.10 eV, as in HSE06. The band gap in HSE06 is 6.03 eV, and without phonons nothing is absorbed between the two.", "The transition across r²SCAN+rVV10's least direct gap, at the zone-boundary point k = (0.5, 0.5, −0.5), is weak: its Kane energy 2|p|²/m is 0.04 eV, as a mean over polarisations. Several states lie at each end, and the Kane energy is summed over those at one end. The first transition at that point whose mean Kane energy is 1 eV or more lies 1.32 eV higher.", "Some polarisation reaches 1 per μm at 6.11 eV, and at 6.20 eV all of them do, a spread of 0.10 eV. The first polarisation lies at 12° from c and the last perpendicular to the bc plane, 79° apart.", "Up to 13 eV, the mean ε₂, smoothed by 0.1 eV, has peaks of 0.69 at 7.7 eV, 0.74 at 8.3 eV and 2.8 at 12.6 eV.", "The remaining notes are on the crystal's structure and ground state.", "Its volume ends 5% smaller than in the measured structure from which it began. The calculation leaves out thermal and zero-point expansion."]}, "run_times": {"this_property": ["HSE06 single point with band energies (50 atoms, 12 k-points, bands at 6 k-points): 40 s on 16 vCPUs (Intel Xeon).", "r²SCAN+rVV10 single point with independent-particle optics (50 atoms, 40 k-points, 184 bands, k·p interpolation between the k-points): 41 s on 16 vCPUs (AMD EPYC).", "r²SCAN+rVV10 single point with independent-particle optics (50 atoms, 40 k-points, 1 k-point for the optics, 76 empty bands): 30 s on 16 vCPUs (AMD EPYC).", "Together these used 30 vCPU-minutes."]}}